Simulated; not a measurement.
{"formula": "K2SeBr6", "space_group": "P4/mnc", "property": "point defect", "of": {"defect": "K vacancy"}, "method": {"name": "r²SCAN+rVV10 supercell at one k-point, searched from several starting structures in PBEsol, corrected for its size, and set against HSE06's band edges", "program": "VASP 6.6.1, with our DFT code for the band edges and the permittivity, and pydefect 0.10.1 for the correction"}, "notes": ["Charges from +1 to −1 were calculated, in a supercell of 54 atoms whose images lie 10.1 Å apart. There, at one mean-value k-point, away from Γ, VASP relaxed six defect structures with PBEsol, and then, with r²SCAN+rVV10, the best at each charge that the defect held. A relaxation stops, often at its first step in the second functional, once it is predicted to gain under 4 meV more in the first or 8 meV in the second, and that gain is counted. One that runs out of steps may have up to 50 meV left. The size correction (after Kumagai and Oba) uses a static permittivity of 7.9 to 10.6 by axis.", "The remaining notes are on the crystal's structure and ground state.", "The gap of a halide in r²SCAN+rVV10 is typically 25 to 35% too narrow, by our tests."], "caution": "Some of these results are doubtful; see the notes after them.", "values": {"stable_charges": null, "transition_levels": null, "formation_energy_with_fermi_level_at_valence_band_top_eV": null, "formation_energy_with_fermi_level_in_mid_gap_eV": null}, "structure": {"cell": {"a": 7.163, "c": 10.763}, "sites": [["K", "4d", 0, 0.5, 0.25], ["Se", "2a", 0, 0, 0], ["Br", "4e", 0, 0, 0.2403], ["Br", "8h", 0.2053, 0.2957, 0]], "relaxed_in": "r²SCAN+rVV10", "starting_structure": "a calculated one from the Materials Cloud three-dimensional crystals database, as copied in the data set Massive Atomic Diversity"}, "ground_state": {"method": "r²SCAN+rVV10", "program": "our DFT code", "energy_above_hull_meV_per_atom": 0, "magnetic_order": "none"}, "notes_on_the_results": {"notes": ["The band edges are HSE06's, by our DFT code, 2.5 eV apart. Aligned by the mean electrostatic potential, HSE06's valence-band top lies 0.24 eV below r²SCAN+rVV10's, and its conduction-band bottom 0.23 eV above r²SCAN+rVV10's, whose gap is 2.01 eV with the supercell's settings. Unless it is said below, a deep level stays put while those edges move, so its depth changes by that edge's shift.", "The defect's levels aren't settled, since at a charge of +1 the whole cell rearranged. Started from the same rearrangement, the perfect supercell gains nothing that matters in PBEsol, so the rearrangement is the defect's own, and reaches too far for this cell.", "The study goes on without counting those runs of the defect, so none of the numbers below is settled. That leaves no calculated state at a charge of +1, though one there may be stable. It may lie far lower, so any formation energy below may be far too high, and any charge beyond those that were calculated is a guess. As the Fermi level rises through the gap, the defect's charge goes from 0 to −1. (0/−1) lies 0.73 eV above the valence-band top and 1.75 eV below the conduction-band bottom: its hole traps itself on a pair of Br that were 3.63 Å apart. That comes from the closed shell's own orbital, counted from the band edge, which avoids the self-interaction that spreads such a carrier. This level moves with that edge, so HSE06's shift is no part of its depth.", "At a charge of −1, its 12 nearest Br (at first 3.40 to 4.02 Å away) move about 0.05 Å outwards. At a charge of 0 the defect has the trapped hole. It is shared by two Br, which close from 3.63 to 3.01 Å and hold 51% and 40% of its orbital. Another bond of 2.54 Å, between one Br and one Se, lengthens by 0.20 Å.", "Formation energy, not settled: 0.65 eV with the Fermi level in mid-gap (1.16 eV at the valence-band top and −0.59 eV at the conduction-band bottom), with a chemical potential, counted from the element at 0 K, of −3.66 eV for K, in equilibrium with elemental Se and solid KBr from the Materials Project. By these energies the crystal can't form from Br₂ at 1000 K and 1 bar (−1.08 eV for Br), so the growth that needs the least of that gas is taken, whether or not it is the best. Where the energy is below zero, the defect would form until it had moved the Fermi level.", "At a charge of 0 the defect can capture an electron from the conduction-band bottom, which frees 1.75 eV. Its luminescence isn't settled, since its levels aren't, so these numbers are only for information. The atoms then move, by 11.6 amu^½ Å in mass-weighted distance, and give 1.24 eV to phonons, so the emission peaks at 0.51 eV. Of that relaxation, 0.21 eV is the correction for the cell's size, mostly for the ions' polarisation beyond it. The motion and its forces are only those within the cell. By the forces that set off that motion, the phonons' mean energy is 18 meV, and so the Huang–Rhys factor is 70. That makes the band 0.35 eV wide at half its height in the cold, and 0.61 eV at 300 K. The two states' parabolas cross 0.05 eV up, which is the classical barrier to capture without light. Any error in HSE06's gap passes into these energies.", "At a charge of +1 at least one starting structure didn't settle, or rearranged the whole cell, and is left out.", "These further numbers aren't settled. A state at a charge of +1 isn't counted, since the whole cell rearranged. If it is counted, then by r²SCAN+rVV10's own states, at +1 and −1, without the trapped one, (+1/−1) lies 0.50 eV above the valence-band top.", "Another form of this crystal is 2 meV per atom lower, so this one may be unstable to a distortion that this supercell can't hold."], "on_the_method": {"known_error": "This sort of defect wasn't checked systematically, but donors' levels deeper than 0.1 eV were 0.4 eV from measured ones on average, and anion vacancies' 0.6 eV; formation energies were 0.5 eV off for Schottky and Frenkel pairs, nearly all in halides, and a like calculation of neutral oxygen vacancies was 0.8 eV off."}}, "run_times": {"this_property": ["Our DFT code, r²SCAN single point, 2 runs (18 atoms): 12 s (36 k-points) and 15 s (72 k-points) on 4 vCPUs (AMD EPYC).", "Our DFT code, r²SCAN single point with band energies (18 atoms, 36 k-points, bands at 30 k-points): 11 s on 16 vCPUs (AMD EPYC).", "Our DFT code, r²SCAN single point with band energies (18 atoms, 36 k-points, bands at 13 k-points): 17 s on 4 vCPUs (AMD EPYC).", "Our DFT code, HSE06 single point (18 atoms, 32 k-points): 50 s on 32 vCPUs (Intel Xeon).", "Our DFT code, r²SCAN single point with band energies (18 atoms, 32 k-points, bands at 4 k-points): 13 s on 4 vCPUs (Intel Xeon).", "Our DFT code, r²SCAN DFPT Γ-point phonons, permittivity and Born charges with their ground state (18 atoms, 36 k-points, further k-points of its own for the field's response): 88 s on 16 vCPUs (Intel Xeon).", "pydefect, finite-size charge corrections, 15 runs: 2 to 3 s each on 4 vCPUs, summing to 36 s.", "Its runs, timed or not, include those on the perfect crystal, and any on an element, but not those behind its hull of competing phases."]}}